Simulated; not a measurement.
{"formula": "TiTaW2", "space_group": "F-43m", "property": "relaxed structure and formation energy", "method": {"name": "r²SCAN", "program": "dft", "known_error": "On alloys and other crystals with few anions or none in our tests, it missed measured formation enthalpies by 0.05 eV per atom and volumes by 1.5% on average. Its competing phases and elements may have used any of our builds. Put on one zero, their energies agreed within 0.13 meV per atom in nine of ten, but about one magnetic run in fifty ended in another state."}, "notes": ["A learned potential took the relaxation's first steps, and DFT finished it. No distortion of lower symmetry was looked for, except any that an order of spins or orbitals brings, so the crystal may be unstable against one.", "The values with spin–orbit coupling rest on a further run, with no atom moved. All the others leave it out.", "The hull is built from a list of measured and predicted phases of these elements, in the same method. Most of those were relaxed by a learned potential and then loosely by DFT, which in a few left the potential's cell as it was.", "In our tests the cohesive energies of 22 transition metals missed by 0.4 eV per atom on average, and a compound carries its elements' errors in proportion.", "The states at the Fermi level are averaged over about 0.1 eV.", "A label such as W1 counts that element's sites, in the structure's order.", "The formation energy is relative to ω-Ti (lower in r²SCAN than its usual form), bcc Ta and bcc W.", "Our list of phases has no other structure of this formula, so none was compared."], "values": {"formation_energy_eV_per_atom": -0.02, "energy_above_hull_meV_per_atom": 69, "cohesive_energy_eV_per_atom": 7.16, "band_gap_eV": 0.0, "states_at_fermi_level_per_eV_per_atom": 1.08, "unenhanced_sommerfeld_coefficient_mJ_per_K2_per_mol_of_atoms": 2.55, "density_g_per_cm3": 15.13, "volume_Å3_per_atom": 16.36, "magnetic_order": "none", "formation_energy_with_spin_orbit_eV_per_atom": -0.014, "band_gap_with_spin_orbit_eV": 0.0, "states_at_fermi_level_with_spin_orbit_per_eV_per_atom": 1.11, "dimensions_of_bonding": 3, "is_polar": false, "nearest_neighbours_Å": {"Ta–W": 2.77, "Ti–Ta": 2.77, "W–W": 2.77}, "neighbours": {"Ti": "4 Ta at 2.77 Å and 10 W (4 at 2.77 and 6 at 3.20 Å)", "Ta": "10 W (4 at 2.77 and 6 at 3.20 Å) and 4 Ti at 2.77 Å", "W1": "4 Ta at 2.77 Å, 4 W at 2.77 Å and 6 Ti at 3.20 Å", "W2": "4 W at 2.77 Å, 4 Ti at 2.77 Å and 6 Ta at 3.20 Å"}, "lowest_mixture_of_other_formulas": [{"formula": "TaW2", "space_group": "I4/mmm", "share_of_atoms": 0.75, "formation_energy_eV_per_atom": -0.119, "structure_is_from": "OQMD"}, {"formula": "Ti", "share_of_atoms": 0.25}], "energy_above_that_mixture_meV_per_atom": 69}, "structure": {"cell": {"a": 6.397}, "sites": [["Ti", "4a", 0, 0, 0], ["Ta", "4c", 0.25, 0.25, 0.25], ["W", "4b", 0.5, 0.5, 0.5], ["W", "4d", 0.75, 0.75, 0.75]], "relaxed_in": "r²SCAN", "before_relaxation": {"source": "a calculated one from the Open Quantum Materials Database", "space_group": "F-43m", "cell": {"a": 6.417}, "sites": [["Ti", "4a", 0, 0, 0], ["Ta", "4c", 0.25, 0.25, 0.25], ["W", "4b", 0.5, 0.5, 0.5], ["W", "4d", 0.75, 0.75, 0.75]]}}, "notes_on_the_results": {"notes": ["No lower state came from starting with parallel or opposed spins."]}, "run_times": {"relaxation_and_ground_state": ["The learned potential PET-MAD, first guess at the structure, which DFT may not use (4 atoms): 14 s on 4 vCPUs (AMD EPYC).", "r²SCAN single point, 14 runs: from 6 s (4 atoms, 5×5×5 k-mesh, spin-polarised) to 21 s (8 atoms, 256 k-points, spin-polarised, light settings) on 4 vCPUs (AMD EPYC), summing to 2.2 min.", "r²SCAN relaxation, 2 runs (4 atoms, 4 steps): 8 s (8×8×8 k-mesh) and 13 s (15×15×15 k-mesh) on 4 vCPUs (AMD EPYC).", "r²SCAN single point with band energies (4 atoms, 9×9×9 k-mesh, bands at 132 k-points): 10 s on 4 vCPUs (AMD EPYC).", "r²SCAN single point with density of states (4 atoms, 13×13×13 k-mesh): 12 s on 4 vCPUs (AMD EPYC).", "r²SCAN+SOC single point with density of states (4 atoms, 13×13×13 k-mesh): 14 s on 16 vCPUs (AMD EPYC).", "Together these used 16 vCPU-minutes."]}}